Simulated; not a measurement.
{"formula": "LaNi2GeAs", "space_group": "P4/nmm", "property": "phonon-limited electrical resistivity", "method": {"name": "Harmonic phonons and their coupling to the electrons by linear response in r²SCAN, without spin–orbit coupling, and then the Boltzmann equation, whose result our own script scales to the converged plasma energy", "program": "dft", "known_error": "In our tests it gave 0.35 to 1.6 times the measured resistivities of 37 compounds, and typically 0.85 times."}, "notes": ["The mesh of phonons stands for a supercell 12 Å wide. The electrons' smearing of 0.4 eV, with which the phonons were calculated, can hide a weak charge-density wave. For the sums over the Fermi surface, the phonons and their coupling were interpolated onto a much denser mesh.", "The resistivity that is given without an axis is the inverse of the conductivity's mean over directions, the mean free path is a mean too, and the plasma energy a root mean square.", "In our tests on 20 superconductors, λ in r²SCAN was typically 1.5 times the value inferred from experiment."], "caution": "Some of these results are doubtful; see the notes after them.", "values": {"resistivity_300K_microohm_cm": 25, "resistivity_by_axis_300K_microohm_cm": {"a": 23, "c": 33}, "resistivity_rise_300K_percent_per_K": 0.35, "resistivity_77K_microohm_cm": 4.6, "resistivity_of_8nm_wire_along_best_of_three_axes_300K_microohm_cm": 37, "current_weighted_mean_free_path_300K_nm": 6.4, "drude_lifetime_300K_fs": 9.9, "electronic_thermal_conductivity_by_wiedemann_franz_300K_W_per_m_K": 29, "plasma_energy_eV": 4.4, "plasma_energy_by_axis_eV": {"a": 4.7, "c": 3.7}, "root_mean_square_fermi_speed_1e6_m_per_s": 0.51, "states_of_both_spins_at_fermi_level_per_eV_per_atom": 0.48, "electron_phonon_coupling_lambda": 0.44, "transport_electron_phonon_coupling": 0.46, "phonon_energy_below_which_half_of_the_transport_coupling_lies_meV": 13, "phonon_energy_below_which_half_of_the_resistivity_at_77K_lies_meV": 9.8}, "structure": {"origin_choice": 2, "cell": {"a": 4.166, "c": 9.728}, "sites": [["La", "2c", 0.25, 0.25, 0.2467], ["Ni", "2a", 0.75, 0.25, 0], ["Ni", "2c", 0.25, 0.25, 0.6232], ["Ge", "2b", 0.75, 0.25, 0.5], ["As", "2c", 0.25, 0.25, 0.872]], "relaxed_in": "r²SCAN", "starting_structure": "a calculated one from the Open Quantum Materials Database"}, "ground_state": {"method": "r²SCAN", "program": "dft", "energy_above_hull_meV_per_atom": 37, "magnetic_order": "none"}, "notes_on_the_results": {"notes": ["In μΩ cm, the resistivity is 1207 times the transport coupling, λ_tr, over the square of the plasma energy in eV, times 0.97 for how fully 300 K excites the phonons, and times 0.91 for the rest: the current favours the states that scatter least, and the bands change within kT of the Fermi level. The rise with temperature and the value at 77 K are by Ziman's formula, which at 77 K lay 10 to 80% above the full Boltzmann equation in our tests.", "The wire is a square one along a, the best of three directions at right angles, whose walls scatter every electron diffusely. Wires in other directions may differ: in our two tests on cubic metals, they gave up to 7% more in NiAl, and about twice as much in ReO₃.", "The mean free path isn't scaled to the converged plasma energy, and its convergence with the mesh for the Fermi surface wasn't checked. With an eighth of the points on the mesh for the Fermi surface, the resistivity comes out within 1%, and the wire's differs by under 1%. The full mesh's density of states is within 3% of the converged one. The phonons' own mesh wasn't refined. At q = (0, 0, 0.5), q = (0.5, 0, 0.5) and q = (0.5, 0.5, 0.5) in the reciprocal axes of the cell that is given, where a distortion would double the primitive cell, the phonons are merely interpolated, so an instability there could be missed."]}, "run_times": {"this_property": ["r²SCAN single point, 2 runs (10 atoms): 7 s (64 k-points) and 26 s (576 k-points) on 4 vCPUs (Intel Xeon).", "r²SCAN relaxation (10 atoms, 256 k-points, 3 steps): 11 s on 16 vCPUs (Intel Xeon).", "r²SCAN DFPT electron–phonon coupling with its ground state, Boltzmann resistivity and Eliashberg equations (10 atoms, 216 k-points, 8-point q-mesh, 4,096-point fine k- and q-mesh): 42 min on 60 vCPUs (Intel Xeon).", "Together these used 42 vCPU-hours."]}}